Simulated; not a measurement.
{"property": "capture of carriers at a defect's level", "host": "Hf₀.₅Zr₀.₅O₂ in hafnia's polar orthorhombic form, with Hf and Zr in alternate (001) planes", "formula": "HfZrO4", "space_group": "Pc", "defect": "W on a site of Hf next to a vacancy of Zr", "symbol": "W_Hf–v_Zr", "level": "(-1/-2)", "method": "Every value is calculated by DFT, and not measured, in our plane-wave PAW DFT code. Each is under its method's name: the screened hybrid HSE06; DD-r²SCAN, which is r²SCAN with a share of 1/ε∞ = 0.205 of unscreened exact exchange; the middle-range hybrid HISS; or plain r²SCAN, whose gap is too narrow. The cell has 144 sites, on r²SCAN's lattice, with one mean-value k-point and smooth cutoffs centred on 510 eV (HSE06 and HISS) and 540 eV (DD-r²SCAN and r²SCAN). Each charge's start came from a search of many sites, shapes and spins in r²SCAN and HSE06, on an earlier build. HSE06 relaxed those starts. To find two states that a downhill path joins, one charge's structure is then given the other charge and relaxed. Each method relaxed both states at those spins, and followed each along the line through the minima, with closed shells kept unpolarised. Lower electronic states were searched for at both minima's structures, and not at the other points. The points take a looser SCF tolerance than the default, which moved a test's energy by under 0.2 meV. Where the carrier leaves its orbital on the defect, the difference of the two curves is extended as a straight line. Levels have Kumagai and Oba's correction (Phys. Rev. B 89, 195205), and count from that method's own band edges. The ions beyond the cell are added, as a second vibration that a point charge displaces, to the relaxation energies, Huang–Rhys factors, light, barriers and cross-sections. Cross-sections follow Alkauskas, Yan and Van de Walle (Phys. Rev. B 90, 075202), on each method's anharmonic curves. All take HSE06's electron–phonon coupling with the bands within 26 meV of the edge, uncorrected for the cell's charge, and a point charge's Sommerfeld factor at HSE06's harmonic mean mass. That analysis is by our own code. There is no spin–orbit coupling, dispersion term, vibrational entropy or narrowing of the gap by vibrations.", "lab_check": {"result": "This kind missed most of the marks that were set before it was compared with measurements. Only its levels passed. The figures are HSE06's, mostly for Si, Ge and GaN, and no gate oxide or silicon nitride was checked.", "levels": "Passed in HSE06 and DD-r²SCAN, and missed in the other two. 55 of 57 were found, and missed by 0.13 eV on average (10% of the gap), and by up to 0.67. DD-r²SCAN's missed by 0.13, HISS's by 0.18 and r²SCAN's by 0.28. Differences within a host missed by 0.14 eV, which is 90% of their mean size, though those over 0.2 eV had the right sign in 93% of pairs. The only three in oxides (Ga₂O₃ and ZnO) were all about 0.4 eV too shallow (34 to 71% of their depth). HSE06's gaps of GaN and AlN are 8% too narrow, and the other hybrids' 5 to 16% too wide. Oxides' gaps may be further off.", "relaxation_energies": "Missed. 20 were too large by 0.17 eV on average (53% of the measured mean), as an offset and not a factor, and the other hybrids' were larger still. In GaN about 0.07 eV of that comes from how the measured ones are defined. Changes within a host were good to 28%, and those over 0.1 eV had the right sign in 96% of pairs. Ten phonon energies were 37% too low, largely as they leave out the ions beyond the cell.", "light": "Missed. All 16 energies were too low, by 0.45 eV on average (17%; DD-r²SCAN's missed by 12% and HISS's by 11%) and by up to 1.3 in ZnO, though changes over 0.2 eV within a host all had the right sign. Ten widths in GaN were within 11% on average, but their order was unreliable.", "cross_sections": "Missed badly. 30 of 44 got a value. The 16 that release under three times their relaxation energy were off by a median factor of 10, and by up to 10⁵. The other 14 were off by a median factor of about 6,000, and by up to 10¹⁰ or more, nearly all too low, as were all 7 at attractive centres.", "barriers": "Missed. The cross-sections' own had a value for only 11, which missed by 0.02 eV on average, or as much as their size. Of the 16 classical barriers on the curves, 8 were under 0.1 eV, and the rest were 0.12 to 2.3 eV. So a high barrier or a small cross-section here doesn't show that the real capture is slow."}, "known_error": "A random sample, of 69 levels of 25 defects, was repeated in HSE06 in a cell about twice as large, at one k-point. In gaps over 2 eV the levels moved by 0.3% of the gap on average, the relaxation energies by 1.5% of their mean and the barriers by 5% of theirs. In narrower gaps those were 1.3%, 7% and 27%, the last mostly in a few cases. Cross-sections typically moved under twofold, but at worst by over 10⁵ (in Ge). By the later, fuller set of those repeats, about one in nine distances between the minima, and one in seven Huang–Rhys factors, moved by 10% or more. Searching 26 crossings in all coordinates changed their barriers by about 20% of their mean, and lowered 5 by over 0.1 eV. In a small cell, VASP's HSE06 repeated 172 sums of the two relaxation energies to 0.3% of their mean in the wider gaps, and to 0.5% in the narrower. In one more it ended in another electronic state, and was 55% higher. A barrier that rests on an extended curve is rough. Searching 61 defects again, with three times the random moves, found a lower state at 7 of their 183 stable charges (4%).", "definitions": "Q is the mass-weighted distance along the straight line from the higher charge's minimum (x = 0) to the lower's (x = 1). A charge's relaxation energy is its energy at the other's structure above its own minimum. Its phonon energy is from the cell's curvature along Q about that minimum, and its Huang–Rhys factor counts the phonons in its relaxation. A barrier on the curves is the least classical energy at which the two states meet, with the carrier at its band's edge. Tunnelling or a crossing off the line can make a real activation energy far lower, and a repulsive centre's field adds to it. Marcus's is (released − λ)²/4λ, for the mean relaxation energy λ, where the two are within twofold. A capture is inverted if it releases more than the final charge's relaxation energy. Light's energies are vertical ones, between the level and that band's edge. They're given where they lie in the gap and both charges keep the carrier on the defect, and don't show that it glows. A width is at half height, for a Gaussian. It takes one vibration along the line for all those in the cell, and so is narrower than they would give wherever soft and stiff ones both take part. A cross-section is for direct capture by many phonons alone, into one final structure, and is the coefficient over √(3kT/m), with the density-of-states mass. It leaves out capture through excited or hydrogen-like states, other vibrations, Auger capture and light, so a real one can be far larger. The carrier is taken to be in its band, though many oxides trap holes by themselves. A host's atom between the sites, with an empty site beside it, has sometimes just swung aside by about 1 Å, with its bonds whole. A small v is a vacancy.", "notes_with_values_in_HSE06_unless_they_name_another_method": ["In this host HSE06 traps a hole with no defect, about 0.35 eV from its band's edge. So a defect binds one only by as much as its level is deeper than that.", "Some of these results are doubtful; see the notes after them."], "band_gap_eV": {"HSE06": 5.62, "DD-r²SCAN": 6.33, "HISS": 6.49, "r²SCAN": 4.47}, "level_above_valence_band_eV": {"HSE06": 1.55, "DD-r²SCAN": 1.99, "HISS": 2.17, "r²SCAN": 0.83}, "distance_between_the_minima_u½Å": {"HSE06": 3.28, "DD-r²SCAN": 3.25, "HISS": 3.26, "r²SCAN": 3.1}, "longest_move_of_an_atom_Å": {"HSE06": 0.27, "DD-r²SCAN": 0.27, "HISS": 0.27, "r²SCAN": 0.26}, "part_of_each_relaxation_energy_from_ions_beyond_the_cell_eV": 0.29, "states": [{"charge": -1, "net_spin_μB": 1, "structure_in_HSE06": "One W lies on a 7-fold site of Hf, with 7 O at 1.82 to 2.38 Å. A 7-fold site of Zr is empty, 3.37 Å from the W.", "relaxation_is_a_rough_one_from_an_extended_curve_in": "r²SCAN", "relaxation_energy_eV": {"HSE06": 1.41, "DD-r²SCAN": 1.54, "HISS": 1.7, "r²SCAN": 1.0}, "phonon_energy_meV": {"HSE06": 32, "DD-r²SCAN": 33, "HISS": 33, "r²SCAN": 30}, "Huang_Rhys_factor": {"HSE06": 39.0, "DD-r²SCAN": 42.0, "HISS": 46.0, "r²SCAN": 27.0}}, {"charge": -2, "net_spin_μB": 0, "structure_in_HSE06": "One W lies on a 7-fold site of Hf, with 7 O at 1.82 to 2.38 Å. A 7-fold site of Zr is empty, 3.37 Å from the W.", "relaxation_energy_eV": {"HSE06": 1.68, "DD-r²SCAN": 1.7, "HISS": 1.76, "r²SCAN": 1.51}, "phonon_energy_meV": {"HSE06": 34, "DD-r²SCAN": 35, "HISS": 36, "r²SCAN": 33}, "Huang_Rhys_factor": {"HSE06": 45.0, "DD-r²SCAN": 44.0, "HISS": 45.0, "r²SCAN": 40.0}}], "electron_capture": {"reaction": "W_Hf–v_Zr(-1) + e⁻ → W_Hf–v_Zr(-2)", "centre": "repulsive", "energy_released_eV": {"HSE06": 4.07, "DD-r²SCAN": 4.34, "HISS": 4.33, "r²SCAN": 3.64}, "Marcus's_barrier_eV": {"HSE06": 1.03, "DD-r²SCAN": 1.15, "HISS": 0.98, "r²SCAN": 1.14}, "emitted_light_eV": {"HSE06": 2.39, "DD-r²SCAN": 2.64, "HISS": 2.56, "r²SCAN": 2.13}, "its_width_at_0_K_eV": {"HSE06": 0.61, "DD-r²SCAN": 0.61, "HISS": 0.62, "r²SCAN": 0.6}, "absorbed_light_that_frees_the_carrier_eV": {"HSE06": 5.48, "DD-r²SCAN": 5.88, "HISS": 6.02}, "direct_multiphonon_cross_section_at_300_K_cm²": {"HSE06": "under 1e-24", "DD-r²SCAN": "under 1e-24", "HISS": "under 1e-24", "r²SCAN": "under 1e-24"}, "in_HSE06": {"coupling_eV_per_u½Å": 0.014, "coupling_taken_at": "W_Hf–v_Zr(-1)", "Sommerfeld_factor_at_300_K": 0.015}}, "hole_capture": {"reaction": "W_Hf–v_Zr(-2) + h⁺ → W_Hf–v_Zr(-1)", "centre": "attractive", "energy_released_eV": {"HSE06": 1.55, "DD-r²SCAN": 1.99, "HISS": 2.17, "r²SCAN": 0.83}, "barrier_rests_on_an_extended_curve_in": "HSE06, DD-r²SCAN, HISS and r²SCAN", "barrier_on_the_curves_eV": {"HSE06": 0.0, "DD-r²SCAN": 0.05, "HISS": 0.04, "r²SCAN": 0.01}, "Marcus's_barrier_eV": {"HSE06": 0.0, "DD-r²SCAN": 0.02, "HISS": 0.03, "r²SCAN": 0.04}, "emitted_light_eV": {"HSE06": 0.14, "DD-r²SCAN": 0.45, "HISS": 0.47}, "absorbed_light_that_frees_the_carrier_eV": {"HSE06": 3.23, "DD-r²SCAN": 3.69, "HISS": 3.93, "r²SCAN": 2.34}, "doubts_on_the_cross_section": "A value over 1.7e-14 cm² passes what s-wave scattering allows at 300 K, so it only shows that the capture is very fast.", "direct_multiphonon_cross_section_at_300_K_cm²": {"HSE06": 2.9e-13, "DD-r²SCAN": 9.1e-14, "HISS": 1e-13, "r²SCAN": 2.4e-13}, "its_range_among_the_hybrids_in_decades": 0.5, "in_HSE06": {"coupling_eV_per_u½Å": 0.023, "coupling_taken_at": "W_Hf–v_Zr(-1)", "Sommerfeld_factor_at_300_K": 18.0, "coefficient_at_300_K_cm³_per_s": 2.2e-06, "cross_section_cm²": {"150 K": 6.6e-13, "450 K": 1.7e-13}, "its_activation_energy_near_300_K_eV": -0.03}}, "agreement_between_methods": {"the_level_lies": {"in the gap's lower half": "HSE06, DD-r²SCAN, HISS and r²SCAN"}, "the_lower_barrier_on_the_curves_is": {"the hole's": "HSE06, DD-r²SCAN, HISS and r²SCAN"}, "the_electron's_capture_is": {"inverted": "HSE06, DD-r²SCAN, HISS and r²SCAN"}, "the_hole's_capture_is": {"inverted": "HSE06, DD-r²SCAN and HISS", "not inverted": "r²SCAN"}, "range_of_λ_among_the_hybrids_as_percent_of_its_mean": 11}, "atoms_in_HSE06": {"orbital_that_takes_the_carrier": "By Löwdin's projections at x = 0.5 and one k-point, which can make like atoms differ, it has 68% on O8 (mostly p) and 14% on O13 (mostly p), and 2% on the half of the atoms that is furthest from the defect.", "bonds_and_near_distances_that_change_most_Å_from_-1_to_-2": ["O8–O13 2.22 → 2.50", "O8–O12 3.355 → 3.139", "O14–Hf1 2.218 → 2.397", "Zr1–O8 2.126 → 1.960", "Hf1–O8 2.121 → 1.962", "Zr1–O15 2.084 → 2.219", "O1–O8 3.469 → 3.589", "O8–O11 4.171 → 4.060", "Hf2–O13 2.166 → 2.081", "Zr1–O16 2.273 → 2.357"], "shortest_distances_between_a_vacancy's_neighbours_Å": ["O–O 2.51 → 2.51 (2.54 in the perfect crystal)", "O–O 2.73 → 2.74 (2.56 in the perfect crystal)", "O–O 2.76 → 2.77 (2.53 in the perfect crystal)", "O–O 2.82 → 2.82 (2.56 in the perfect crystal)", "O–O 2.80 → 2.89 (2.73 in the perfect crystal)", "O–O 2.95 → 2.96 (2.66 in the perfect crystal)"], "columns": "atom | place at x = 0, in Å from the defect's middle | move to x = 1, in Å | moments at x = 0 and 1, in μB | Bader charges likewise", "nearest_atoms": ["W1 | -1.09 0.00 1.28 | 0.00 0.00 0.00 | 0.00 0.00 | 3.20 3.19", "O1 | 0.45 0.92 1.00 | 0.00 0.00 0.00 | 0.00 0.00 | -1.16 -1.16", "O2 | -2.02 1.44 0.61 | 0.00 0.01 0.00 | 0.00 0.00 | -1.23 -1.24", "O3 | -0.34 -1.32 0.19 | -0.01 0.01 0.00 | 0.00 0.00 | -1.20 -1.19", "O4 | -2.43 -0.97 2.43 | 0.00 0.02 0.00 | 0.00 0.00 | -1.32 -1.32", "O5 | -0.80 0.89 3.11 | 0.00 0.01 0.00 | 0.00 0.00 | -1.30 -1.30", "O6 | 0.07 -1.35 2.56 | 0.00 0.01 0.00 | 0.00 0.00 | -1.35 -1.35", "O7 | 2.59 -1.06 0.05 | 0.00 -0.01 0.01 | 0.00 0.00 | -1.32 -1.32", "O8 | 1.92 2.01 -1.95 | 0.14 -0.20 -0.13 | 0.77 0.00 | -0.82 -1.27", "O9 | -0.72 1.11 -2.15 | -0.02 0.00 0.01 | 0.01 0.00 | -1.27 -1.27", "O10 | -2.81 -1.00 -0.02 | -0.01 0.01 -0.01 | 0.00 0.00 | -1.34 -1.35", "O11 | -0.15 -1.55 -2.62 | 0.00 0.00 0.00 | 0.00 0.00 | -1.34 -1.35", "O12 | 2.81 -1.15 -2.67 | 0.02 -0.03 0.00 | 0.00 0.00 | -1.32 -1.32", "Hf1 | 1.39 2.70 -3.89 | 0.07 -0.06 0.12 | 0.01 0.00 | 2.77 2.75", "Zr1 | 3.81 2.67 -1.22 | -0.15 -0.03 -0.08 | 0.00 0.00 | 2.73 2.71", "O13 | 2.69 4.01 -2.53 | 0.00 0.18 -0.02 | 0.15 0.00 | -1.31 -1.39", "Hf2 | 4.07 5.07 -3.82 | -0.01 0.00 -0.02 | 0.01 0.00 | 2.77 2.77", "O14 | -0.17 3.70 -5.10 | -0.03 0.03 0.00 | 0.00 0.00 | -1.39 -1.39", "O15 | 5.12 3.71 0.01 | -0.01 -0.01 -0.02 | 0.00 0.00 | -1.39 -1.40", "O16 | 5.35 3.70 -2.54 | -0.02 0.01 -0.03 | 0.00 0.00 | -1.39 -1.39"]}, "curves_in_HSE06": {"columns": "x | Q in u½Å | the cell's energy in eV above its own minimum, of W_Hf–v_Zr(-1) | of W_Hf–v_Zr(-2). Brackets mark a point that the curve leaves out, as one charge's electrons are changing their state there or before it, and a dash one that wasn't obtained.", "points": ["-1.41 | -4.62 | 2.593 | (6.816)", "-1.03 | -3.38 | 1.397 | 5.169", "-0.67 | -2.21 | 0.600 | 3.690", "-0.33 | -1.08 | 0.144 | 2.408", "0.00 | 0.00 | 0.000 | 1.396", "0.25 | 0.82 | 0.081 | 0.798", "0.50 | 1.64 | 0.318 | 0.360", "0.75 | 2.46 | 0.690 | 0.091", "1.00 | 3.28 | (1.125) | 0.000", "1.31 | 4.30 | (1.424) | 0.143", "1.64 | 5.36 | – | 0.602", "1.97 | 6.46 | – | 1.398", "2.32 | 7.61 | – | 2.594"]}, "repeats": {"HSE06_in_96_sites_at_one_k_point": {"note": "A relaxation energy is a rough one, from an extended curve.", "level_above_valence_band_eV": 1.51, "distance_u½Å": 3.33, "relaxation_energies_eV": [1.51, 1.7], "barriers_eV": {"electron": 1.01, "hole": 0.0}}}, "host_crystal": {"primitive_cell_Å": ["0.0000 5.0511 0.0000", "-0.0077 0.0000 5.0781", "5.2654 0.0000 -0.0080"], "supercell_matrix": [[-2, 1, -1], [1, -2, -1], [-1, -2, 1]], "nearest_image_Å": 12.5, "means_over_directions_in_r²SCAN": {"optical_permittivity": 4.88, "static_permittivity": 23.6, "mean_longitudinal_optical_phonon_meV": 83}, "masses_of_one_band_and_valley_in_HSE06": {"electron": {"density_of_states": 1.8, "harmonic_mean": 1.8}, "hole": {"density_of_states": 2.5, "harmonic_mean": 1.7}}}, "notes_on_the_results": {"notes_with_values_in_HSE06_unless_they_name_another_method": ["W_Hf–v_Zr(-1) is never the lowest charge (a negative U), by at least 0.17 eV: 0 and -2 are equal at 1.65 eV from the valence band's edge.", "This W_Hf–v_Zr(-2) lies 0.07 eV above the lowest that was found at that charge, and so is metastable. The level between the two charges' lowest states is at 1.48 eV from the valence band's edge.", "In HSE06 the carrier changes its orbital on the defect between the minima. The curves keep to one orbital, so barriers beyond that change are less sure."]}, "run_times": ["HSE06 relaxation and search for lower electronic states in our DFT code, 4 runs (143 atoms): 28 to 46 s each on one H100.", "HSE06 in our DFT code: both charges' relaxations, the points of both curves, and the searches for lower electronic states, 2 runs (95 to 143 atoms): 157 to 236 s each on one H100.", "HSE06 relaxation of the perfect supercell, and band edges in the primitive cell, in our DFT code, 2 runs (96 to 144 atoms): 12 to 24 s each on one H200.", "HSE06 electron–phonon couplings with the band edges in our DFT code (143 atoms): 142 s on one H100.", "DD-r²SCAN in our DFT code: both charges' relaxations, the points of both curves, and the searches for lower electronic states (143 atoms): 292 s on one H100.", "DD-r²SCAN relaxation of the perfect supercell, and band edges in the primitive cell, in our DFT code (144 atoms): 24 s on one H200.", "HISS in our DFT code: both charges' relaxations, the points of both curves, and the searches for lower electronic states (143 atoms): 307 s on one H100.", "HISS relaxation of the perfect supercell, and band edges in the primitive cell, in our DFT code (144 atoms): 34 s on one H200.", "r²SCAN in our DFT code: both charges' relaxations, the points of both curves, and the searches for lower electronic states (143 atoms): 1,588 s on 32 vCPUs (Intel Xeon Platinum 8488C).", "r²SCAN relaxation of the perfect supercell, and band edges in the primitive cell, in our DFT code (144 atoms): 17 s on 32 vCPUs (AMD EPYC)."]}